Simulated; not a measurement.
{"formula": "KSbSe2", "space_group": "P-1", "property": "relaxed structure and ground state", "method": {"name": "LDA", "program": "dft", "in_general": "The crystal is relaxed with density functional theory in a plane-wave PAW code, using LDA, the local density approximation, with spin. DFT starts from a learned potential's guess (PET-MAD or PET-OMat) where that lies near the starting structure, and from the starting structure too where the guess goes far. A few collinear magnetic orders are tried wherever a moment survives, and the relaxation keeps the starting symmetry unless such an order lowers it. All this is at 0 K, for perfectly ordered crystals, without zero-point energy, spin–orbit coupling, a Hubbard U or long-range dispersion forces.", "caveats": ["Its PAW files were made for PBE, and in tests two programs' LDA formation energies typically differed by 0.01 eV per atom, and by 0.02 in oxides."]}, "structure": {"cell": {"a": 6.257, "b": 6.242, "c": 12.218, "alpha": 99.73, "beta": 98.89, "gamma": 102.81}, "sites": [["K", "2i", 0.0637, 0.3125, 0.1537], ["K", "2i", 0.4225, 0.7326, 0.5883], ["Sb", "2i", 0.0738, 0.2061, 0.6491], ["Sb", "2i", 0.4858, 0.7649, 0.085], ["Se", "2i", 0.0634, 0.2227, 0.4077], ["Se", "2i", 0.0942, 0.2269, 0.8814], ["Se", "2i", 0.4702, 0.8115, 0.8604], ["Se", "2i", 0.5017, 0.2634, 0.6759]], "relaxed_in": "LDA", "starting_structure": "a measured one from the Crystallography Open Database", "before_relaxation": {"space_group": "P-1", "cell": {"a": 6.445, "b": 6.45, "c": 12.481, "alpha": 99.25, "beta": 99.44, "gamma": 103.16}, "sites": [["K", "2i", 0.0637, 0.3241, 0.1536], ["K", "2i", 0.4159, 0.7264, 0.5868], ["Sb", "2i", 0.0792, 0.1955, 0.6512], ["Sb", "2i", 0.4912, 0.7759, 0.086], ["Se", "2i", 0.0631, 0.2142, 0.4057], ["Se", "2i", 0.1036, 0.2157, 0.8792], ["Se", "2i", 0.4758, 0.8173, 0.8646], ["Se", "2i", 0.4909, 0.2526, 0.6762]]}}, "values": {"volume_Å3_per_atom": 28.09, "density_g_per_cm3": 4.71, "formation_energy_eV_per_atom": -0.68, "band_gap_eV": 1.14, "least_direct_gap_eV": 1.22, "magnetic_order": "none"}, "measured": ["Measured at an unlisted temperature: a = 6.445 Å, b = 6.450 Å, c = 12.481 Å, α = 99.25°, β = 99.44° and γ = 103.16° (Zeitschrift für Naturforschung B 32, 1346, 1977; COD 7221206). The relaxed volume is 7.8% smaller. In the measured cell, the relaxed fractional coordinates put every atom within 0.11 Å of its measured place."], "notes_on_the_results": {"notes": ["Relaxed KSbSe₂: space group P-1, 16 atoms in the primitive cell, 28.09 Å³ per atom, 4.71 g/cm³", "Neighbours: K1 and K2 have 7 Se at 3.12 to 3.60 Å. Sb1 and Sb2 have 4 Se at 2.56 to 2.96 Å [SbSe₄, with angles of 88 to 177°]. Se1 and Se4 have 2 Sb (1 at 2.56 to 2.58 and 1 at 2.95 to 2.96 Å) and 4 K at 3.12 to 3.60 Å. Se2 and Se3 have 2 Sb at 2.56 to 2.80 Å (92° apart) and 3 K at 3.20 to 3.32 Å. The shortest Sb–Sb distance is 3.65 Å, K–K 3.72 Å and K–Sb 3.72 Å.", "Formation energy: −0.680 eV per atom, from bcc K (space group Im-3m), rhombohedral Sb (space group R-3m) and trigonal Se (space group P3_121).", "Magnetism: no moments survive from a start with parallel spins.", "Band gap (LDA): 1.14 eV, indirect, from the zone-boundary point k = (0.5, 0, 0) to a point near k = (−0.48, 0.2, 0.3). At their nearest, the two edges' k-points lie 0.30 Å⁻¹ apart. The least direct gap is 1.22 eV, at a point near k = (−0.47, 0.46, 0.1). Here k is in the reciprocal axes of the conventional cell."]}, "run_times": {"this_calculation": ["LDA single point (16 atoms, 24 k-points, spin-polarised): 16 s on 4 vCPUs (AMD EPYC).", "LDA single point (16 atoms, 100 k-points): 17 s on 16 vCPUs (AMD EPYC).", "LDA relaxation (16 atoms, 24 k-points, 9 steps): 8 s on 16 vCPUs (AMD EPYC).", "LDA single point with band energies, 3 runs (16 atoms, 24 k-points): from 10 s (bands at 108 k-points) to 22 s (bands at 60 k-points) on 16 vCPUs, summing to 44 s.", "Together these used 19 vCPU-minutes."]}}